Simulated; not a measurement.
{"formula": "Zr2Cu3Ga", "space_group": "Fmmm", "property": "relaxed structure and formation energy", "method": {"name": "r²SCAN", "program": "dft", "known_error": "On alloys and other crystals with few anions or none in our tests, it missed measured formation enthalpies by 0.05 eV per atom and volumes by 1.5% on average. Its competing phases and elements may have used any of our builds. Put on one zero, their energies agreed within 0.13 meV per atom in nine of ten, but about one magnetic run in fifty ended in another state."}, "notes": ["A learned potential took the relaxation's first steps, and DFT finished it. No distortion of lower symmetry was looked for, except any that an order of spins or orbitals brings, so the crystal may be unstable against one.", "The hull is built from a list of measured and predicted phases of these elements, in the same method. Most of those were relaxed by a learned potential and then loosely by DFT, which in a few left the potential's cell as it was.", "In our tests the cohesive energies of 22 transition metals missed by 0.4 eV per atom on average, and a compound carries its elements' errors in proportion.", "The states at the Fermi level are averaged over about 0.1 eV.", "A label such as Zr1 counts that element's sites, in the structure's order.", "The formation energy is relative to ω-Zr (lower in r²SCAN than its usual form), fcc Cu and α-Ga.", "Our list of phases has no other structure of this formula, so none was compared."], "values": {"formation_energy_eV_per_atom": -0.288, "energy_above_hull_meV_per_atom": 73, "cohesive_energy_eV_per_atom": 4.61, "band_gap_eV": 0.0, "states_at_fermi_level_per_eV_per_atom": 0.69, "unenhanced_sommerfeld_coefficient_mJ_per_K2_per_mol_of_atoms": 1.63, "density_g_per_cm3": 7.75, "volume_Å3_per_atom": 15.8, "magnetic_order": "none", "dimensions_of_bonding": 3, "is_polar": false, "nearest_neighbours_Å": {"Cu–Cu": 2.46, "Cu–Ga": 2.46, "Zr–Cu": 2.86}, "neighbours": {"Zr1": "8 Cu at 2.89 Å, 4 Ga at 2.89 Å and 2 Zr at 3.00 Å", "Zr2": "10 Cu (6 at 2.86 and 4 at 2.91 Å), 2 Ga at 2.90 Å and 2 Zr at 2.91 and 3.09 Å", "Cu1": "2 Cu at 2.47 Å, 3 Ga (1 at 2.48 and 2 at 3.00 Å) and 6 Zr (2 at 2.86 and 4 at 2.89 Å)", "Cu2": "1 Ga at 2.46 Å, 4 Cu (1 at 2.46, 1 at 2.47 and 2 at 3.00 Å) and 6 Zr (2 at 2.86, 2 at 2.89 and 2 at 2.91 Å)", "Ga": "5 Cu (2 at 2.46, 1 at 2.48 and 2 at 3.00 Å) and 6 Zr (4 at 2.89 and 2 at 2.90 Å)"}, "shortest_distances_of_other_pairs_Å": {"Ga–Ga": 3.89}, "lowest_mixture_of_other_formulas": [{"formula": "Zr3Cu8", "space_group": "Pnma", "share_of_atoms": 0.402, "formation_energy_eV_per_atom": -0.181, "structure_is_from": "the Materials Project"}, {"formula": "ZrGa", "space_group": "I4_1/amd", "share_of_atoms": 0.333, "formation_energy_eV_per_atom": -0.724, "structure_is_from": "the Materials Project"}, {"formula": "Zr14Cu51", "space_group": "P-6", "share_of_atoms": 0.264, "formation_energy_eV_per_atom": -0.176, "structure_is_from": "the Materials Project"}], "energy_above_that_mixture_meV_per_atom": 73}, "structure": {"cell": {"a": 6.001, "b": 8.542, "c": 14.799}, "sites": [["Zr", "8f", 0.25, 0.25, 0.25], ["Zr", "8g", 0.2423, 0, 0], ["Cu", "8i", 0, 0, 0.1665], ["Cu", "16m", 0, 0.2505, 0.0831], ["Ga", "8i", 0, 0, 0.3339]], "relaxed_in": "r²SCAN", "before_relaxation": {"source": "a calculated one from the Alexandria database", "space_group": "Fmmm", "cell": {"a": 5.78, "b": 8.772, "c": 15.152}, "sites": [["Zr", "8f", 0.25, 0.25, 0.25], ["Zr", "8g", 0.2443, 0, 0], ["Cu", "8i", 0, 0, 0.1665], ["Cu", "16m", 0, 0.25, 0.0833], ["Ga", "8i", 0, 0, 0.3339]]}}, "notes_on_the_results": {"notes": ["No lower state came from starting with parallel or opposed spins. The first, coarse run had moments, which died in the relaxation."]}, "run_times": {"relaxation_and_ground_state": ["The learned potential PET-MAD, first guess at the structure, which DFT may not use (12 atoms): 9 s on 4 vCPUs (AMD EPYC).", "r²SCAN single point, 9 runs (12 atoms): from 12 s (192 k-points, light settings) to 38 s (189 k-points, spin-polarised, light settings) on 4 vCPUs, summing to 3.5 min.", "r²SCAN single point, 3 runs: from 10 s (12 atoms, 504 k-points) to 20 s (24 atoms, 96 k-points, spin-polarised, light settings) on 16 vCPUs (AMD EPYC), summing to 47 s.", "r²SCAN relaxation, 2 runs (12 atoms, 245 k-points, spin-polarised): 23 s (7 steps) and 32 s (6 steps) on 16 vCPUs (AMD EPYC).", "r²SCAN single point with band energies (12 atoms, 240 k-points, bands at 206 k-points): 16 s on 16 vCPUs (AMD EPYC).", "Together these used 46 vCPU-minutes."]}}